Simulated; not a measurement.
{"formula": "La6Au2PN", "space_group": "P2_1/c", "property": "relaxed structure and formation energy", "method": {"name": "r²SCAN+rVV10", "program": "our DFT code"}, "notes": ["A learned potential took the relaxation's first steps, and DFT finished it. No distortion of lower symmetry was looked for, except any that an order of spins or orbitals brings, so the crystal may be unstable against one.", "The values with spin–orbit coupling rest on a further run, with no atom moved. All the others leave it out. In our tests on six compounds, our DFT code and VASP differed by 0.01 eV per atom on average in the coupling's effect on the formation energy.", "The hull is built from a list of measured and predicted phases of these elements, in the same method. Most of those were relaxed by a learned potential and then loosely by DFT, which in a few left the potential's cell as it was.", "In our tests the cohesive energies of 22 transition metals missed by 0.4 eV per atom on average, and a compound carries its elements' errors in proportion.", "The states at the Fermi level are averaged over about 0.1 eV.", "A label such as La1 counts that element's sites, in the structure's order.", "The formation energy is relative to double hcp La, fcc Au, black P (measured enthalpies usually start from red P or else from white P, which lies higher) and N₂ molecules.", "Our list of phases has no other structure of this formula, so none was compared."], "values": {"formation_energy_eV_per_atom": -1.013, "energy_above_hull_meV_per_atom": 56, "cohesive_energy_eV_per_atom": 5.15, "band_gap_eV": 0.0, "states_at_fermi_level_per_eV_per_atom": 0.69, "unenhanced_sommerfeld_coefficient_mJ_per_K2_per_mol_of_atoms": 1.63, "density_g_per_cm3": 7.54, "volume_Å3_per_atom": 28.03, "magnetic_order": "none", "formation_energy_with_spin_orbit_eV_per_atom": -1.028, "band_gap_with_spin_orbit_eV": 0.0, "states_at_fermi_level_with_spin_orbit_per_eV_per_atom": 0.7, "dimensions_of_bonding": 3, "is_polar": false, "nearest_neighbours_Å": {"La–N": 2.55, "La–P": 2.89, "La–Au": 3.07}, "neighbours": {"La1": "1 N at 2.68 Å, 1 P at 2.90 Å, 2 Au at 3.07 and 3.10 Å and 10 La at 3.69 to 4.19 Å [1 more Au at 4.19 Å]", "La2": "1 N at 2.55 Å, 1 P at 2.90 Å, 3 Au (1 at 3.09, 1 at 3.22 and 1 at 3.79 Å) and 10 La at 3.61 to 4.16 Å", "La3": "1 N at 2.60 Å, 1 P at 2.89 Å, 3 Au (1 at 3.08, 1 at 3.25 and 1 at 3.66 Å) and 10 La at 3.61 to 4.16 Å", "Au": "8 La (6 at 3.07 to 3.25 and 2 at 3.66 to 3.79 Å)", "P": "6 La (2 at 2.89 and 4 at 2.90 Å) [PLa₆ octahedron]", "N": "6 La (2 at 2.55, 2 at 2.60 and 2 at 2.68 Å) [NLa₆ octahedron]"}, "lowest_mixture_of_other_formulas": [{"formula": "La3AuN", "space_group": "Pnma", "share_of_atoms": 0.5, "formation_energy_eV_per_atom": -1.044, "structure_is_from": "OQMD"}, {"formula": "La2Au", "space_group": "Pnma", "share_of_atoms": 0.24, "formation_energy_eV_per_atom": -0.61, "structure_is_from": "the Materials Project"}, {"formula": "La6P5", "space_group": "C2/m", "share_of_atoms": 0.22, "formation_energy_eV_per_atom": -1.663, "structure_is_from": "Alexandria"}, {"formula": "LaAu", "space_group": "Cmcm", "share_of_atoms": 0.04, "formation_energy_eV_per_atom": -0.87, "structure_is_from": "the Materials Project"}], "energy_above_that_mixture_meV_per_atom": 56}, "structure": {"cell": {"a": 7.02, "b": 7.584, "c": 12.605, "beta": 123.34}, "sites": [["La", "4e", 0.1378, 0.038, 0.2615], ["La", "4e", 0.2595, 0.6764, 0.0575], ["La", "4e", 0.394, 0.2073, 0.0625], ["Au", "4e", 0.2986, 0.0878, 0.7551], ["P", "2a", 0, 0, 0], ["N", "2d", 0.5, 0, 0.5]], "relaxed_in": "r²SCAN+rVV10", "before_relaxation": {"source": "a calculated one from the Alexandria database", "space_group": "P2_1/c", "cell": {"a": 7.027, "b": 7.654, "c": 12.666, "beta": 123.26}, "sites": [["La", "4e", 0.1392, 0.0367, 0.2613], ["La", "4e", 0.2564, 0.6761, 0.0566], ["La", "4e", 0.393, 0.2076, 0.0608], ["Au", "4e", 0.3012, 0.0896, 0.7551], ["P", "2a", 0, 0, 0], ["N", "2d", 0.5, 0, 0.5]]}}, "notes_on_the_results": {"notes": ["No lower state came from starting with parallel or opposed spins. The relaxation ended with a net 0.29 μB in its cell of 20 atoms, which counts as only a trace, so the final run had no spin."], "on_the_method": {"known_error": "On compounds with a large volume per atom in our tests, it missed measured formation enthalpies by 0.06 eV per atom and volumes by 1.7% on average. Its competing phases and elements may have used any of our builds. Put on one zero, their energies agreed within 0.13 meV per atom in nine of ten, but about one magnetic run in fifty ended in another state."}}, "run_times": {"relaxation_and_ground_state": ["The learned potential PET-MAD, first guess at the structure, which DFT may not use (20 atoms): 11 s on 4 vCPUs (Intel Xeon).", "Our DFT code, r²SCAN+rVV10 single point, 13 runs (20 atoms): from 18 s (60 k-points, light settings) to 2.0 min (60 k-points, spin-polarised, light settings) on 16 vCPUs, summing to 13 min.", "Our DFT code, r²SCAN+rVV10 relaxation (20 atoms, 72 k-points, spin-polarised, 6 steps): 85 s on 16 vCPUs (AMD EPYC).", "Our DFT code, r²SCAN+rVV10 single point with band energies (20 atoms, 90 k-points, bands at 149 k-points): 76 s on 16 vCPUs (Intel Xeon).", "Our DFT code, r²SCAN+rVV10 single point with density of states (20 atoms, 36 k-points, 288-point k-mesh for the density of states): 47 s on 16 vCPUs (Intel Xeon).", "Our DFT code, r²SCAN+rVV10+SOC single point with density of states (20 atoms, 36 k-points, 288-point k-mesh for the density of states): 89 s on 16 vCPUs (AMD EPYC).", "Together these used 4.9 vCPU-hours."]}}